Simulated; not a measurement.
{"formula": "Sc4C2F", "space_group": "R-3m", "property": "Bader charges", "method": {"name": "r²SCAN, with Bader's analysis of the density", "program": "our DFT code", "known_error": "In our tests on over 100 crystals, our DFT code's and VASP's mean charges of an element differed by 0.01 e in the median, and by about 0.3 e at most, in perchlorates, where our DFT code's match a calculation with all the electrons."}, "notes": ["Sites are numbered by element in the order of the structure's list, and are given only where an element's atoms differ by 0.05 e or more.", "A Bader charge is not an oxidation state: in a salt it's usually smaller, and in an alloy it also counts how the atoms share the space.", "Our own script averages the atoms' charges, and gives any maximum of the density on a bond between two like atoms of a non-metal or metalloid to those atoms.", "Electrons between the atoms, as in an electride, count as an atom's unless the density has a maximum there."], "caution": "The crystal's structure or ground state is in some doubt; see the notes after the results.", "values": {"mean_charges_e": {"Sc": 1.42, "C": -2.3, "F": -0.93}, "charges_of_unlike_sites_e": {"Sc1": 1.17, "Sc2": 1.68}, "mean_basin_volumes_Å3": {"Sc": 13.4, "C": 18.0, "F": 13.9}, "electrons_outside_the_atoms_per_formula_unit": 0.18}, "structure": {"cell": {"a": 3.322, "c": 33.041}, "sites": [["Sc", "6c", 0, 0, 0.1213], ["Sc", "6c", 0, 0, 0.2852], ["C", "6c", 0, 0, 0.4146], ["F", "3a", 0, 0, 0]], "relaxed_in": "r²SCAN", "starting_structure": "a calculated one from the Alexandria database"}, "ground_state": {"method": "r²SCAN", "program": "our DFT code", "energy_above_hull_meV_per_atom": 30, "magnetic_order": "antiferromagnetic"}, "notes_on_the_results": {"notes": ["The density has maxima away from the nuclei, whose 0.18 electrons per formula unit belong to no atom.", "The remaining notes are on the crystal's structure and ground state.", "Only some starts reach its moments, and DFT often gives such a metal moments that the real one lacks, so this one's may not be real."]}, "run_times": {"this_property": ["Our DFT code, r²SCAN single point with Bader charges (14 atoms, 512 k-points, spin-polarised): 36 s on 16 vCPUs (Intel Xeon)."]}}